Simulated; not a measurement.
{"formula": "Ca2LaUO6", "space_group": "Pc", "property": "orbital make-up of the electronic states", "method": {"name": "r²SCAN+U (U = 1 eV on uranium), with Löwdin's projections of the states", "program": "dft", "known_error": "We haven't tested it with a U on an f shell, and without a U another choice of orbitals often changes a share by 10 to 60% of itself, and typically moves a centre by 0.1 eV, or by 0.3 for an early metal's d and 0.7 for a metal's p."}, "notes": ["The DFT code projects the states on free atoms' orbitals, made orthogonal by Löwdin's method, and our own script averages over energy, so counts and shares are approximate.", "A shell's centre is the mean energy of the middle 80% of its filled states, over all its element's atoms, and its marks are the means around their 10% and 90% points. Its count includes its share of the bonds, so a formally empty shell has one too.", "What a shell has below the lowest energy that is counted, as in the 2s bands of N, O and F, is left out, so its count can be short.", "Energies are from the valence-band top, and states are counted down to −12 eV. A shell may have gaps between its marks, so its centre is a mean and needn't be a level. Weight in a distant band can pull a mark far out, and the centre too.", "The U lowers the filled states of the shell that it acts on and raises the empty ones, so these figures depend on its size.", "In reality the 5f states of U are much changed by spin–orbit coupling and by correlation, which are left out, so their figures are only a rough guide.", "The shares of the highest filled and the lowest empty state are means over any states that are degenerate with them. Those within 0.3 eV can differ, since a flatter band nearby can outweigh that state.", "The rest of the states lies in shells that aren't named, such as most elements' outer s, or in no orbital, as between the atoms. Most metals' empty p shells aren't projected on, so their neighbours' counts and shares take in part of that weight.", "The empty d shell of Ca is projected on for the shares, and not for the counts.", "The d shells of Ca, La and U are wide enough to take in part of the neighbours' states, so their weight in the filled states can be too high.", "The f shell of La is empty in the free atom, so its count is mixed in from other states, and its weight in the filled states depends much on the projection.", "r²SCAN puts the empty f levels of La too low, so their share of the lowest empty states can be too high.", "The remaining notes are on the crystal's structure and ground state.", "The ground state's moments on uranium are the spins alone, without the orbital moments that spin–orbit coupling brings. The real moments on uranium, and their order, may be quite different, or they may vanish.", "In our tests on UO₂, CeO₂ and CeF₃, the gap in r²SCAN+U was about 1 to 3 eV too narrow (against the measured gaps in Chen and Kaltsoyannis, J. Phys. Chem. C 126, 11426, 2022; Lukens et al., Chemical Science, 2023; and Itoh et al., Journal of Luminescence, 2009).", "With spin–orbit coupling a gap in r²SCAN+U is usually too narrow, so it needn't be nearer the real one than the gap without.", "r²SCAN+U can choose the wrong magnetic order, or give one to a crystal that really has none."], "caution": "The crystal's structure or ground state is in some doubt; see the notes after the results.", "structure": {"cell": {"a": 5.825, "b": 6.042, "c": 10.254, "beta": 124.15}, "sites": [["Ca", "2a", 0, 0.2007, 0], ["Ca", "2a", 0.2276, 0.2476, 0.744], ["La", "2a", 0.4582, 0.3048, 0.489], ["U", "2a", 0.7267, 0.246, 0.2423], ["O", "2a", 0.0872, 0.0677, 0.3031], ["O", "2a", 0.3715, 0.4304, 0.1848], ["O", "2a", 0.4655, 0.045, 0.664], ["O", "2a", 0.6215, 0.3125, 0.0061], ["O", "2a", 0.8348, 0.1806, 0.4803], ["O", "2a", 0.9886, 0.4616, 0.8219]], "relaxed_in": "r²SCAN+U (U = 1 eV on uranium)", "starting_structure": "a guess, made by putting other elements into another crystal's structure, and relaxing or resizing it with learned potentials"}, "values": {"filled_shells": {"La 5d": {"electrons_per_atom": 1.2, "centre_eV": -3.4, "lower_mark_eV": -4.4, "upper_mark_eV": -2.1}, "La 4f": {"electrons_per_atom": 0.2, "centre_eV": -2.65, "lower_mark_eV": -3.9, "upper_mark_eV": -1.7}, "U 6d": {"electrons_per_atom": 1.6, "centre_eV": -4.0, "lower_mark_eV": -4.5, "upper_mark_eV": -3.1}, "U 5f": {"electrons_per_atom": 2.6, "centre_eV": -1.63, "lower_mark_eV": -3.3, "upper_mark_eV": 0.0}, "O 2p": {"electrons_per_atom": 4.9, "centre_eV": -2.92, "lower_mark_eV": -4.2, "upper_mark_eV": -1.8}}, "shares_within_0.3_eV_of_the_valence_band_top_percent": {"U 5f": 98, "O 2p": 1}, "shares_within_0.3_eV_of_the_conduction_band_bottom_percent": {"U 5f": 80, "O 2p": 8, "La 5d": 4, "La 4f": 3, "Ca 3d": 3, "the rest": 2}, "shares_of_the_highest_filled_state_percent": {"U 5f": 99, "O 2p": 1}, "shares_of_the_lowest_empty_state_percent": {"U 5f": 65, "O 2p": 9, "Ca 3d": 9, "La 5d": 8, "La 4f": 5, "the rest": 3}, "other_spins_edge_below_the_valence_band_top_eV": 1.38, "other_spins_edge_above_the_conduction_band_bottom_eV": 0.16, "top_and_bottom_have_opposite_spins": false}, "ground_state": {"method": "r²SCAN+U", "program": "dft", "energy_above_hull_meV_per_atom": 13, "magnetic_order": "ferromagnetic", "kind_of_order_is_decided_in_this_method": false}, "notes_on_the_results": {"notes": ["The remaining notes are on the crystal's structure and ground state.", "The magnetic order is undecided, since the lowest states are too close to rank with confidence.", "The gap depends on the order: in r²SCAN+U and on the same k-points, another state, with opposed spins and no net moment, has a gap that is 0.10 eV wider.", "The electrons with a U may settle in several states, and this is the lowest that a search found in this cell."]}, "run_times": {"this_property": ["r²SCAN+U single point with density of states, 2 runs (20 atoms, 60 k-points, 630-point k-mesh for the density of states, spin-polarised): 5.6 min each on 16 vCPUs (Intel Xeon).", "Of these, the runs added for the analysis of the shells (methods run: r²SCAN+U) used 89 vCPU-minutes.", "Of these, the runs added for the analysis of the band edges (methods run: r²SCAN+U) used 89 vCPU-minutes.", "A calculation may also rest on runs that weren't added for it."]}}